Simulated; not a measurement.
{"material": "amorphous SiO₂/largely crystalline HfO₂ with an oxide layer of 75% C and 25% Al", "family": "dipole layers between amorphous silica and largely crystalline hafnia", "design": {"dopant": "C", "codopant": "Al", "share": 25}, "added_cations_1e14_per_cm2": {"Al": 1.81, "C": 5.44}, "method": "Learned potentials made this structure. NEP89 quenched the two films, and PET-MAD relaxed them, and then, with every mass set to 25 u, melted the middle of the stack at 5000 K, held it at 3200 K for 4.5 ps, cooled it to 1400 K in 9 ps and then to 100 K, and relaxed it. r²SCAN at 500 eV (PAW, Γ point, dipole correction) then relaxed it for up to 12 steps, towards 0.12 eV/Å. Atoms tagged 0 stayed where the potentials put them, and those tagged 2 moved as one body. The undoped stacks' and crystalline oxides' values were calculated beforehand in the DFT code, with the same PAW files. A threshold shift is the vacuum step of a blank, which is the same stack with a layer of HfO₂, less this stack's. In trials with C alone, no chain of bonds joined the silica to the hafnia in 12 of 16 cells. The shift of such a cell is that of two separate faces with the oxide between them, and not of a bonded gate stack. About half of the carbon was free CO₂.", "check_against_measurements": "This method missed its check: for six elements, differences between mean shifts were 0.32 V off, where 0.25 was allowed and predicting no change gives 0.44. That supports a large change's direction, and not its size. The other quantities are unchecked. Measured with Al alone, in other stacks: +40 mV for each 10¹⁴/cm² (Suarez-Segovia et al., IEEE Electron Device Letters), and +0.12 V for 0.56 nm of its oxide (Zheng et al., IEEE Transactions on Electron Devices, 2022). No measured shift was compared for C.", "limits": "There is no silicon channel, gate metal or fixed charge, and the layer was put at the interface by hand. The potentials have no explicit long-range electrostatics. PET-MAD's energies favour large dipoles more than r²SCAN's do, so it probably exaggerates differences between layers. The slab's free faces can set its gap. The melt's height is fixed by an assumed volume for each oxide, which the added thickness mostly repeats.", "note": "This is one small glass. Its step scatters from glass to glass by 0.6 to 1.2 V, depending on the layer, so only the mean of many is a prediction. A state's shares are as the DFT code divides it among the atoms, and another division would give other shares.", "zero_of_the_shifts": "The blank only adds HfO₂ to HfO₂, which should shift nothing, yet its vacuum step lies 0.26 ± 0.05 V from that of the stack with no layer, for an unknown cause. So the zero of these shifts is unsure by about that much, and those from the blank were mostly more negative than the measured ones.", "threshold_shift_of_all_cells_V": {"mean": -0.354, "standard_error": 0.119, "cells": 121, "mean_from_the_stack_with_no_layer": -0.088}, "r2SCAN": {"vacuum_step_hafnia_less_silica_eV": -1.512, "slab_gap_eV": 3.477, "highest_filled_state_shares": {"Si": 0.02, "O": 0.95, "Hf": 0.0, "C": 0.01, "Al": 0.02}, "lowest_empty_state_shares": {"Si": 0.0, "O": 0.38, "Hf": 0.58, "C": 0.03, "Al": 0.0}, "threshold_shift_V": 0.039, "largest_force_left_eV_per_angstrom": 0.474, "dopants": {"Al": {"effective_coordination_number": 3.96, "oxygen_bond_angstrom": 1.776, "share_of_its_oxygens_on_Si": 0.14, "share_of_its_oxygens_on_Hf": 0.57}, "C": {"effective_coordination_number": 1.99, "oxygen_bond_angstrom": 1.176, "share_of_its_oxygens_on_Si": 0.0, "share_of_its_oxygens_on_Hf": 0.33}}, "Si_O_Si_bridges": 47, "oxygens_on_one_Si": 2, "O_O_bonds": 1}, "structure_from_the_learned_potentials": {"cell_angstrom": [10.5, 10.5, 30.0], "elements": "Si Si O O O O O Si O O Si O O O Si O O O Si O O Si Si O O O O Si O O O O Si O Si O Si O Si O O O O O Si O Si Si Si O O Si Si O O O O O O Si O O O O O Si O Si Si O Si O O O O Hf O Hf Hf Hf O O O O O O Hf Hf Hf O O O Hf Hf Hf O O O O O Hf O O O O Hf Hf O O Hf O Hf O O O Hf Hf O O O Hf Hf O O Hf O Hf Hf O Hf O Hf O O O O O O O O O O O O O O C O O C O Al O C O O O C O O O O C O C Al O", "tags": "00011101010000001100100100011011000111101101111110000000010110110001011022212212211211211212211211212222111122221212121212111122212211111111222211111111111111111111111", "positions_angstrom": [[7.484, 8.54, 6.26], [7.099, 0.85, 6.248], [1.597, 6.34, 5.917], [5.411, 0.633, 11.987], [5.371, 4.493, 12.203], [8.11, 0.19, 11.671], [4.735, 9.194, 8.926], [1.823, 9.207, 11.683], [6.748, 2.186, 5.382], [2.047, 3.299, 14.886], [2.865, 2.581, 6.385], [6.34, 3.605, 7.492], [8.898, 7.745, 6.306], [1.711, 3.65, 5.948], [1.023, 4.974, 6.559], [5.766, 0.5, 7.148], [1.487, 7.744, 19.014], [8.024, 4.974, 11.97], [5.43, 6.338, 6.023], [4.28, 2.982, 5.745], [6.977, 2.591, 11.177], [6.027, 9.98, 8.398], [9.657, 0.68, 8.078], [9.992, 4.468, 9.923], [5.428, 6.012, 7.638], [2.886, 7.628, 7.874], [1.308, 4.886, 8.161], [3.825, 4.075, 11.869], [1.226, 6.306, 10.494], [9.919, 5.189, 6.367], [6.577, 0.39, 9.62], [8.363, 4.964, 14.543], [6.574, 5.019, 8.275], [10.076, 2.051, 8.873], [5.82, 3.424, 5.951], [1.576, 2.927, 10.239], [6.768, 0.969, 11.124], [3.568, 2.542, 12.463], [1.416, 6.2, 12.109], [6.456, 7.503, 5.594], [3.592, 1.275, 10.193], [0.024, 5.638, 12.776], [7.07, 8.876, 7.808], [1.752, 7.778, 12.522], [6.741, 4.21, 11.337], [6.531, 4.822, 9.851], [8.901, 5.642, 13.182], [3.838, 1.06, 11.794], [9.616, 0.288, 11.018], [3.097, 2.569, 7.984], [2.08, 8.963, 5.788], [1.762, 10.338, 6.618], [2.645, 7.499, 6.27], [8.332, 1.097, 7.268], [2.472, 10.2, 8.062], [7.482, 9.965, 5.448], [10.321, 6.966, 8.318], [2.447, 8.826, 10.239], [4.007, 6.961, 5.58], [0.425, 5.688, 9.264], [2.853, 10.349, 12.326], [2.395, 1.121, 5.864], [9.502, 10.272, 9.438], [3.846, 3.914, 10.229], [0.201, 0.15, 6.948], [9.241, 6.435, 7.197], [7.943, 5.784, 7.888], [10.482, 2.91, 10.129], [3.154, 8.936, 8.796], [0.318, 9.867, 11.643], [3.019, 2.676, 9.576], [5.884, 4.93, 5.296], [5.625, 4.184, 22.688], [5.627, 7.685, 22.681], [8.152, 0.691, 22.882], [7.987, 9.385, 19.24], [8.149, 7.689, 22.879], [4.368, 0.684, 24.265], [2.969, 9.306, 19.346], [9.618, 4.187, 24.277], [2.898, 7.681, 22.872], [4.744, 2.078, 19.423], [3.807, 4.449, 19.875], [0.378, 0.697, 22.684], [6.29, 2.519, 16.707], [9.492, 5.663, 20.288], [4.37, 4.182, 24.271], [5.771, 0.64, 20.617], [0.115, 7.658, 20.467], [5.658, 2.436, 24.645], [6.774, 5.768, 20.931], [0.374, 4.185, 22.694], [9.618, 7.688, 24.266], [2.78, 6.043, 18.99], [5.026, 7.681, 17.372], [3.219, 2.43, 24.7], [9.61, 9.494, 20.597], [6.721, 2.438, 21.086], [0.41, 9.439, 24.628], [3.497, 8.196, 15.264], [1.786, 9.435, 23.161], [0.376, 7.683, 22.683], [2.902, 0.688, 22.875], [3.219, 9.432, 24.686], [4.034, 7.571, 19.393], [0.381, 4.286, 20.593], [2.748, 2.608, 19.113], [9.141, 7.699, 19.001], [8.468, 5.942, 24.699], [9.622, 0.688, 24.269], [5.629, 0.695, 22.686], [1.782, 2.435, 23.174], [6.673, 7.787, 18.657], [5.658, 9.436, 24.633], [1.456, 4.196, 18.88], [7.034, 5.937, 23.17], [0.411, 0.566, 20.558], [8.15, 4.188, 22.891], [1.517, 5.952, 20.978], [3.22, 5.937, 24.697], [5.671, 4.1, 20.558], [7.037, 9.439, 23.169], [1.544, 2.465, 21.002], [9.646, 2.56, 19.982], [5.081, 1.245, 17.534], [1.827, 0.685, 19.12], [4.367, 7.682, 24.26], [1.782, 5.932, 23.173], [8.471, 9.438, 24.697], [7.781, 6.132, 19.165], [0.409, 5.939, 24.645], [7.034, 2.438, 23.176], [1.552, 9.387, 21.011], [6.572, 0.323, 18.713], [3.336, 2.141, 17.313], [4.115, 10.16, 20.601], [6.233, 7.0, 16.011], [4.221, 9.67, 17.619], [7.025, 9.588, 20.974], [6.688, 4.317, 18.872], [8.47, 2.437, 24.704], [5.658, 5.936, 24.637], [0.41, 2.434, 24.648], [2.899, 4.184, 22.888], [8.737, 2.658, 17.933], [9.39, 0.734, 18.854], [8.6, 10.199, 15.963], [8.071, 5.343, 17.169], [8.323, 9.526, 16.88], [5.873, 8.921, 13.735], [2.693, 5.17, 12.364], [7.368, 3.696, 17.381], [8.473, 7.254, 13.423], [0.609, 5.714, 15.899], [5.645, 8.19, 12.872], [0.587, 2.06, 16.194], [1.623, 9.558, 15.242], [9.211, 2.013, 18.885], [9.959, 1.893, 11.299], [8.859, 0.382, 15.082], [8.849, 7.519, 14.865], [6.069, 9.668, 14.607], [1.328, 2.671, 15.539], [0.848, 6.097, 16.933], [2.552, 8.878, 15.241], [7.785, 6.263, 15.622], [3.731, 6.174, 17.31]]}, "structure_after_r2SCAN": {"cell_angstrom": [10.5, 10.5, 30.0], "elements": "Si Si O O O O O Si O O Si O O O Si O O O Si O O Si Si O O O O Si O O O O Si O Si O Si O Si O O O O O Si O Si Si Si O O Si Si O O O O O O Si O O O O O Si O Si Si O Si O O O O Hf O Hf Hf Hf O O O O O O Hf Hf Hf O O O Hf Hf Hf O O O O O Hf O O O O Hf Hf O O Hf O Hf O O O Hf Hf O O O Hf Hf O O Hf O Hf Hf O Hf O Hf O O O O O O O O O O O O O O C O O C O Al O C O O O C O O O O C O C Al O", "tags": "00011101010000001100100100011011000111101101111110000000010110110001011022212212211211211212211211212222111122221212121212111122212211111111222211111111111111111111111", "positions_angstrom": [[7.484, 8.54, 6.26], [7.099, 0.85, 6.248], [1.597, 6.34, 5.917], [5.47, 0.624, 11.989], [5.486, 4.434, 12.201], [8.165, 0.177, 11.674], [4.735, 9.194, 8.926], [1.87, 9.191, 11.694], [6.748, 2.186, 5.382], [2.865, 3.214, 15.182], [2.865, 2.581, 6.385], [6.34, 3.605, 7.492], [8.898, 7.745, 6.306], [1.711, 3.65, 5.948], [1.023, 4.974, 6.559], [5.766, 0.5, 7.148], [2.571, 7.344, 19.026], [8.129, 4.895, 11.981], [5.43, 6.338, 6.023], [4.28, 2.982, 5.745], [7.056, 2.557, 11.123], [6.027, 9.98, 8.398], [9.657, 0.68, 8.078], [10.035, 4.469, 9.933], [5.428, 6.012, 7.638], [2.886, 7.628, 7.874], [1.308, 4.886, 8.161], [3.947, 4.036, 11.841], [1.342, 6.302, 10.434], [9.919, 5.189, 6.367], [6.611, 0.363, 9.617], [8.833, 4.693, 14.504], [6.574, 5.019, 8.275], [10.076, 2.051, 8.873], [5.82, 3.424, 5.951], [1.622, 2.925, 10.225], [6.822, 0.942, 11.112], [3.637, 2.518, 12.444], [1.576, 6.163, 12.04], [6.456, 7.503, 5.594], [3.627, 1.241, 10.186], [0.241, 5.436, 12.632], [7.07, 8.876, 7.808], [1.83, 7.742, 12.497], [6.84, 4.169, 11.317], [6.591, 4.826, 9.856], [9.173, 5.439, 13.119], [3.892, 1.031, 11.784], [9.672, 0.276, 11.018], [3.097, 2.569, 7.984], [2.08, 8.963, 5.788], [1.762, 10.338, 6.618], [2.645, 7.499, 6.27], [8.332, 1.097, 7.268], [2.472, 10.2, 8.062], [7.482, 9.965, 5.448], [10.321, 6.966, 8.318], [2.471, 8.827, 10.241], [4.007, 6.961, 5.58], [0.449, 5.696, 9.262], [2.909, 10.328, 12.329], [2.395, 1.121, 5.864], [9.536, 10.265, 9.438], [3.943, 3.858, 10.207], [0.201, 0.15, 6.948], [9.241, 6.435, 7.197], [7.943, 5.784, 7.888], [10.525, 2.905, 10.122], [3.154, 8.936, 8.796], [0.366, 9.848, 11.647], [3.063, 2.648, 9.573], [5.884, 4.93, 5.296], [6.734, 3.814, 22.694], [6.737, 7.314, 22.687], [9.262, 0.32, 22.888], [9.095, 9.025, 19.244], [9.259, 7.318, 22.885], [5.478, 0.314, 24.271], [4.031, 8.941, 19.408], [10.728, 3.816, 24.283], [4.008, 7.311, 22.878], [5.862, 1.699, 19.394], [4.945, 4.058, 19.894], [1.487, 0.327, 22.69], [7.374, 2.231, 16.725], [10.622, 5.298, 20.304], [5.479, 3.812, 24.277], [6.865, 0.268, 20.596], [1.215, 7.296, 20.482], [6.768, 2.066, 24.651], [7.89, 5.39, 20.954], [1.483, 3.814, 22.7], [10.728, 7.317, 24.272], [3.902, 5.668, 19.082], [6.074, 7.381, 17.545], [4.328, 2.06, 24.706], [10.72, 9.147, 20.582], [7.834, 2.047, 21.096], [1.519, 9.069, 24.634], [4.202, 7.986, 15.26], [2.896, 9.065, 23.167], [1.486, 7.313, 22.689], [4.012, 0.317, 22.881], [4.329, 9.062, 24.692], [5.112, 7.209, 19.54], [1.513, 3.918, 20.597], [3.884, 2.228, 19.096], [10.239, 7.334, 19.043], [9.578, 5.572, 24.705], [10.731, 0.318, 24.275], [6.738, 0.324, 22.692], [2.892, 2.064, 23.18], [7.774, 7.413, 18.732], [6.767, 9.065, 24.639], [2.592, 3.854, 18.876], [8.144, 5.566, 23.176], [1.498, 0.226, 20.556], [9.259, 3.817, 22.897], [2.643, 5.58, 21.003], [4.329, 5.567, 24.703], [6.808, 3.711, 20.567], [8.146, 9.069, 23.175], [2.665, 2.106, 21.001], [10.77, 2.238, 19.954], [6.211, 0.871, 17.44], [2.909, 0.321, 19.134], [5.476, 7.311, 24.266], [2.891, 5.561, 23.179], [9.58, 9.068, 24.703], [8.896, 5.767, 19.206], [1.518, 5.569, 24.651], [8.144, 2.068, 23.182], [2.629, 9.027, 21.027], [7.645, -0.1, 18.661], [4.443, 1.739, 17.293], [5.191, 9.832, 20.63], [7.182, 6.954, 16.028], [5.215, 9.266, 17.701], [8.144, 9.242, 20.971], [7.862, 3.932, 18.911], [9.58, 2.067, 24.71], [6.767, 5.566, 24.643], [1.52, 2.064, 24.654], [4.008, 3.813, 22.894], [9.857, 2.357, 17.906], [10.457, 0.414, 18.85], [9.76, 9.584, 15.825], [9.041, 5.096, 17.136], [9.643, 9.061, 16.872], [6.625, 9.487, 14.477], [2.876, 5.184, 12.301], [8.47, 3.398, 17.355], [8.853, 7.052, 13.5], [1.667, 5.846, 15.369], [6.526, 8.833, 13.545], [1.604, 1.63, 16.321], [2.233, 9.183, 15.572], [10.31, 1.695, 18.859], [10.028, 1.875, 11.296], [9.859, -0.341, 14.83], [9.672, 7.198, 14.758], [6.722, 10.185, 15.423], [2.247, 2.416, 15.751], [1.733, 6.028, 16.481], [3.214, 8.586, 15.412], [8.607, 6.034, 15.64], [4.814, 5.852, 17.386]]}, "run_times": ["melt and quench of 2 cells with the learned potential PET-MAD, 64 runs (167 atoms): 2,160 to 5,905 s each on 4 vCPUs (AMD EPYC, Intel Xeon).", "r²SCAN relaxation, 125 runs (167 atoms): 148 to 845 s each on 16 vCPUs (AMD EPYC, Intel Xeon).", "HSE06 single point, 4 runs (167 atoms): 375 to 515 s each on 16 vCPUs (AMD EPYC)."]}